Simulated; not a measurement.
{"formula": "Na3CuH4", "space_group": "Pmn2_1", "property": "electric field gradients and quadrupole couplings", "method": {"name": "r²SCAN", "program": "dft", "known_error": "In our tests on 74 crystals, 83 quadrupole couplings of various elements lay typically 10% from the measured ones, and within 25% four times in five, though small ones can be far off."}, "notes": ["The gradients are for atoms at rest. Vzz is the tensor's principal value of largest size. A coupling is the size of eQVzz/h, for the isotope's tabulated quadrupole moment Q (Stone, IAEA, INDC(NDS)-0833, 2021). A site's number counts its element's sites in the structure's order.", "Our tests had no ²H.", "The remaining notes are on the crystal's structure and ground state.", "The gap in r²SCAN is typically 20 to 30% too narrow, by our tests."], "values": {"sites": {"Na1": {"Vzz_1e21_V_per_m2": 0.55, "asymmetry": 0.56, "isotope": "23Na", "quadrupole_coupling_size_MHz": 1.39, "highest_NQR_line_MHz": 0.729}, "Na2": {"Vzz_1e21_V_per_m2": 0.38, "asymmetry": 0.49, "isotope": "23Na", "quadrupole_coupling_size_MHz": 0.948, "highest_NQR_line_MHz": 0.493}, "Cu": {"Vzz_1e21_V_per_m2": 0.86, "asymmetry": 0.28, "Vzz_axis": "along b", "isotope": "63Cu", "quadrupole_coupling_size_MHz": 4.58, "highest_NQR_line_MHz": 2.32}, "H1": {"Vzz_1e21_V_per_m2": 0.65, "asymmetry": 0.04, "isotope": "2H", "quadrupole_coupling_size_MHz": 0.045, "highest_NQR_line_MHz": 0.034}, "H2": {"Vzz_1e21_V_per_m2": 0.68, "asymmetry": 0.14, "isotope": "2H", "quadrupole_coupling_size_MHz": 0.047, "highest_NQR_line_MHz": 0.037}, "H3": {"Vzz_1e21_V_per_m2": 0.64, "asymmetry": 0.08, "isotope": "2H", "quadrupole_coupling_size_MHz": 0.044, "highest_NQR_line_MHz": 0.034}}}, "structure": {"cell": {"a": 6.771, "b": 5.904, "c": 5.4}, "sites": [["Na", "2a", 0, 0.1153, 0], ["Na", "4b", 0.2431, 0.3259, 0.498], ["Cu", "2a", 0, 0.8092, 0.4933], ["H", "2a", 0, 0.078, 0.5726], ["H", "2a", 0, 0.7895, 0.1943], ["H", "4b", 0.2057, 0.6933, 0.5875]], "relaxed_in": "r²SCAN", "starting_structure": "a calculated one from the Alexandria database"}, "ground_state": {"method": "r²SCAN", "program": "dft", "energy_above_hull_meV_per_atom": 40, "magnetic_order": "none"}, "notes_on_the_results": {"notes": ["By Löwdin's projections, Cu's d orbitals hold 9.80 electrons, and dxy + dx²−y² − (dxz + dyz)/2 − dz² is 0.00, with z along the axis of Vzz. These counts move charge from anions to cations, so they compare only between sites with like neighbours, and to about 0.03 electron. A positive imbalance makes Vzz more positive, but uneven p orbitals, which aren't counted, often outweigh it."]}, "run_times": {"this_property": ["r²SCAN single point with electric field gradients (16 atoms, 200 k-points): 23 s on 4 vCPUs (Intel Xeon).", "r²SCAN single point (16 atoms, 200 k-points): 52 s on 4 vCPUs (Intel Xeon).", "Together these used 5.0 vCPU-minutes."]}}